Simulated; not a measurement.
{"molecule": "HfCl3(O2CH)", "what": "The cross section and rate for the ionisation of trichloro(formato)hafnium by electrons, with its polarisability, in the gas", "formula": "CHCl3HfO2", "ligands": {"O2CH": "formato"}, "about": "Each species is calculated as one molecule in vacuum, in its lowest form found. Molecules are chosen to fill series, and some have never been made.", "series": ["The ions of MCl3(O2CH), in the gas", "The ions of HfCl3X, in the gas"], "method": {"structure": "The lowest form found of the neutral, a singlet, from starts that the learned potential OrbMol-v2 proposed. It was relaxed in ωB97X-D3(BJ), in PySCF.", "cross_section": "The binary-encounter-Bethe (BEB) model of Kim and Rudd (Phys. Rev. A 50, 3954), a formula with no fitted constant, on the binding and kinetic energies of Hartree–Fock orbitals from PySCF 2.15.1. Those are in def2-TZVP. The level with the largest share (94%) of the orbital that ωB97X-D3(BJ)'s ion lacks is moved to ωB97M-V's vertical ionisation energy, as is any that lies above that, and the others keep Hartree–Fock's energies, which are often too deep. The rates depend strongly on those levels, so they're rougher than the peak. It's the total over all the ions that a collision gives, but leaves out excitation followed by autoionisation. Orbitals of like energies are listed together. Atoms beyond Ne have that basis uncontracted, and SBKJC core potentials, after Huo and Kim (Chem. Phys. Lett. 319, 576). Ionisation from those cores is left out.", "on_G₀W₀'s_levels": "The same sum, on ωB97X-D3(BJ)'s orbitals in that basis, with their binding energies from PySCF's G₀W₀ (density-fitted, by analytic continuation), and with no level moved. Each estimates a band of the photoelectron spectrum, without spin–orbit coupling, though beyond about 20 eV a real band often breaks up into satellites. Levels that DFT puts deeper than 40 eV only keep DFT's energies, and are marked so. A level's make-up is Löwdin's, in the free atoms' orbitals.", "dipole_and_polarisability": "ωB97M-V without its VV10 term, in PySCF, with all electrons in x2c-TZVPPall and diffuse functions. The polarisability is the electronic part alone, from the dipole in small static fields."}, "checks_against_measurements": ["On 1 measured peak cross section of a transition metal's compound, BEB on Hartree–Fock's levels is off by 0.30 Å² (2.0%), but that is too few to judge. BEB on G₀W₀'s levels is off by 9.7%.", "The rates, and the cross sections away from the peak, aren't checked.", "On 23 measured first photoelectron bands of transition metals' compounds (mostly closed shells), G₀W₀ is off by a mean of 0.25 eV (2.6%) and at most 0.7 eV, which passes the limit of 5% that was set beforehand. Their deeper levels aren't checked.", "On 16 measured polarisabilities (of hydrides, halides, three metallocenes and OsO4), ωB97M-V is off by a mean of 0.31 Å³ (3.6%), which passes the limit of 6% that was set beforehand, as do its trends. It had no case like this one, so this counts as unchecked."], "vertical_ionisation_energy_eV": {"ωB97M-V": 11.54, "PBE0-D3(BJ)": 11.12, "r²SCAN-D4": 10.85, "B2GP-PLYP-D3(BJ)": 11.53, "CCSD(T)": 11.62}, "Hartree–Fock_orbitals_[binding_eV,kinetic_eV,electrons]": [[12.4, 23.8, 2, "moved to the ionisation energy"], [12.6, 23.9, 2], [13.0, 23.3, 2], [13.5, 23.2, 4], [13.5, 28.2, 2], [14.0, 32.8, 4], [14.6, 29.8, 2], [14.7, 47.4, 2], [15.2, 61.3, 2], [15.7, 46.8, 2], [18.6, 46.2, 2], [20.0, 60.7, 2], [21.0, 55.5, 2], [24.3, 50.1, 2], [29.4, 15.8, 6], [37.9, 77.6, 2], [41.0, 68.1, 2], [47.5, 43.2, 6], [84.2, 33.2, 2], [311.5, 436.1, 2], [561.2, 794.4, 4]], "BEB_cross_section_Å²": {"12 eV": 0.0491, "15 eV": 1.24, "20 eV": 4.88, "30 eV": 10.1, "50 eV": 14.7, "70 eV": 16.0, "100 eV": 15.8, "200 eV": 12.9, "500 eV": 7.69, "1000 eV": 4.7}, "its_peak": {"eV": 80, "Å²": 16.1}, "BEB_rate_coefficient_for_Maxwellian_electrons_m³_per_s": {"kT = 2 eV": {"value": 1.7e-16, "with_the_methods'_highest_and_lowest_ionisation_energies": [1.7e-16, 2e-16]}, "kT = 3 eV": {"value": 2e-15, "with_the_methods'_highest_and_lowest_ionisation_energies": [1.9e-15, 2.1e-15]}, "kT = 5 eV": {"value": 1.6e-14, "with_the_methods'_highest_and_lowest_ionisation_energies": [1.6e-14, 1.7e-14]}, "kT = 10 eV": {"value": 9.8e-14, "with_the_methods'_highest_and_lowest_ionisation_energies": [9.8e-14, 1e-13]}}, "on_G₀W₀'s_levels": {"G₀W₀_levels_[binding_eV,kinetic_eV,electrons,make-up]": [[11.8, 24.7, 4, "96% Cl 3p"], [12.2, 24.0, 2, "95% Cl 3p"], [12.6, 24.8, 2, "83% Cl 3p"], [12.6, 41.6, 4, "53% Cl 3p, 40% O 2p"], [12.8, 32.3, 2, "72% Cl 3p"], [13.0, 32.1, 2, "69% Cl 3p, 20% O 2p"], [13.4, 49.9, 2, "55% O 2p, 29% Cl 3p"], [13.5, 36.5, 4, "55% Cl 3p, 26% O 2p"], [14.3, 36.9, 2, "46% Cl 3p, 30% O 2p"], [16.9, 45.8, 2, "59% O 2p, 34% C 2p"], [17.8, 61.7, 2, "70% O 2p"], [18.5, 58.5, 2, "56% O 2p"], [21.8, 48.5, 2, "23% C 2p, 23% O 2p"], [24.7, 15.8, 6, "89% Cl 3s"], [32.0, 79.1, 2, "67% O 2s, 26% C 2p"], [35.1, 68.7, 2, "52% O 2s, 23% C 2s"], [43.2, 43.1, 6, "97% Hf 5p", "DFT's"], [75.4, 33.7, 2, "98% Hf 5s", "DFT's"], [284.8, 435.5, 2, "99% C 1s", "DFT's"], [524.6, 793.8, 4, "100% O 1s", "DFT's"]], "BEB_cross_section_Å²": {"12 eV": 0.0409, "15 eV": 2.05, "20 eV": 6.22, "30 eV": 12.1, "50 eV": 17.1, "70 eV": 18.3, "100 eV": 18.0, "200 eV": 14.5, "500 eV": 8.58, "1000 eV": 5.22}, "its_peak": {"eV": 78, "Å²": 18.4}, "BEB_rate_coefficient_for_Maxwellian_electrons_m³_per_s": {"kT = 2 eV": 2.5e-16, "kT = 3 eV": 2.7e-15, "kT = 5 eV": 2.1e-14, "kT = 10 eV": 1.2e-13}, "agreement": "Its first level, at 11.72 eV, is 1% above ωB97M-V's vertical ionisation energy without its spin–orbit shift. Its peak is 14% above that on Hartree–Fock's levels, and its rate at kT = 3 eV is 38% above theirs."}, "in_ωB97M-V": {"dipole_moment_D": 3.21, "mean_polarisability_Å³": 14.1}, "atoms_in_ωB97X-D3(BJ)_Å": "Hf 0.000 0.000 0.000; Cl -0.878 1.609 -1.425; Cl 0.586 0.827 2.089; Cl 2.059 -0.501 -0.977; O -2.018 -0.681 0.678; C -1.737 -1.849 0.314; O -0.592 -2.069 -0.201; H -2.452 -2.671 0.432", "run_times": ["ωB97X-D3(BJ) relaxations of a neutral species, with its vibrations, and its single points in four functionals and with spin–orbit coupling, and its ions at that structure, its Hartree–Fock orbitals and its dipole in small fields, in PySCF (8 atoms): 1,278 s on 8 vCPUs (AMD EPYC).", "ωB97X-D3(BJ) single points of a neutral and its cation, with the neutral's Hartree–Fock orbitals and G0W0 levels, in PySCF (8 atoms): 143 s on 8 vCPUs (AMD EPYC)."]}